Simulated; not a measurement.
{"series": "F beside Al on the In site of amorphous In₂O₃ in a stack of amorphous HfO₂ on amorphous In₂O₃, by its depth at interface 1, amorphous In₂O₃ under amorphous HfO₂", "what_changes": "its depth, and with it the local bonds and strain, which differ from site to site", "about": "These values are gathered from the members' own records, and the series may have further members that aren't given here. A pair of members is compared in the methods that have both. The methods disagree on it if two put it in opposite orders, each by more than any stated margin, and it's otherwise too close to tell if one is within that margin. Signs are counted likewise. A percentage is null where the mean size is within the margin. Agreement between methods doesn't show that they're right.", "quantities": [{"quantity": "the binding energy against the free atoms or radicals, in eV, with the Fermi level at mid-gap in amorphous In₂O₃", "methods_and_checks": ["Plane-wave PAW DFT, with waves that fade out about a cutoff of 510 eV and end at 561, the one k-point (¼, ¼, ¼) and 0.01 eV of Gaussian smearing. The meta-GGA r²SCAN and the screened hybrid HSE06 each relaxed all the atoms, at a fixed lattice. The learned potential PET-MAD proposed the forms. Each defect is in its lowest held charge, and a group such as OH is whole unless a note says otherwise. A layer's band edges are calculated apart, in the same functional on a k-mesh, and lined up by the potential at its inner atoms. They are the bulk material's, and lack a thin layer's confinement, though a monolayer's are those of the lone sheet. A crystal's have r²SCAN's shift from spin–orbit coupling, which nothing else has, and a glass's lie in the tails of its bands. Against 10 measured activation energies of H₂'s reaction with dangling bonds and of the H's loss, with zero-point terms, HSE06 was 0.35 eV off on average (16% of their size). That missed our marks, but beat predicting no change between like cases. The others' mean misses were: HISS 0.36 eV (17%), r²SCAN 0.39 eV (18%). At the Si and Ge of a channel, its barriers counted from H₂ in the gas were on average 0.33 eV too low (21%), and its energies to free an H atom 0.48 eV too high (18%). Some of the measured barriers count from H₂ dissolved in the oxide, which could move that first error by 0.1 eV (6%) either way. Those are all in Si, SiGe, SiC or SiO₂, and no other material's, passivant's or step's energy was checked. r²SCAN's anharmonic X–H stretches were on average 2.6% from 12 measured ones, some of them on free surfaces. That failed our check, as it did no better between like cases than predicting no change. Against 10 measured levels of dangling bonds at Si and SiC under SiO₂, HSE06 was 0.58 eV off on average (28% of the gap). That failed our check, as it did no better between like cases than predicting no change. On Si its +1/0 levels were on average 0.31 eV too low (28%), and its 0/−1 levels 0.13 eV too high (12%). On SiC those of a C adatom over a second-layer C, which may not be the measured centre, were 2.01 eV too high (62%). Against 46 measured levels of main-group defects in bulk crystals, placed in the middle of such stacks' channels, HSE06 gave a value for 43, and was 0.13 eV off on average (7% of the gap). That missed our marks, but beat predicting no change between like cases. Against 24 measured levels of transition metals placed likewise, HSE06 was 0.18 eV off on average (13% of the gap). That passed our check. Against 9 measured levels in insulators, which are less surely assigned, HSE06 gave a value for 7, and was 0.54 eV off on average (8% of the insulator's calculated gap), mostly too low. That missed our marks, but beat predicting no change between like cases. Against 36 measured valence offsets at insulators, HSE06 was 0.73 eV off on average (36% of their size), mostly too low. That missed our marks, but beat predicting no change between like cases. HSE06's isotropic hyperfine couplings were a median of 22% from 9 measured ones. That missed our marks, but beat predicting no change between like cases."], "members": [{"member": "at a depth of 0.3 Å (In13, which was bonded to five O)", "note": "At mid-gap HSE06 has the charge 0 when bare, and −1 with the passivant. In HSE06's charge +1 and −1 the passivant isn't bonded to Al251, as it is in the rest. A level between the two sorts moves the passivant, which may have a barrier. With the passivant: In HSE06 these atoms have left their sites in the clean stack, by up to 2.5 Å: in charge +1, O217. The energies and levels of such a charge include that rearrangement. With the passivant: In HSE06's charge +1 the stack's own anions have bonded to each other (O185–O217), which takes two holes. A level that makes such a bond may be the stack's own, and the search reaches it beside only some defects.", "HSE06": 1.89, "HISS": 1.92, "r²SCAN": 2.61}, {"member": "at a depth of 3.0 Å (In12, which was bonded to six O)", "note": "At mid-gap HSE06 has the charge +2 when bare, and +1 with the passivant. Bare: In HSE06's charge +2 the stack's own anions have bonded to each other (O107–O197), which takes two holes. A level that makes such a bond may be the stack's own, and the search reaches it beside only some defects. With the passivant: In charge +1 the atoms ended in different forms in HSE06 and r²SCAN, so part of their difference is one of structure. With the passivant: In HSE06's charge −1 the stack has rebonded well beyond the defect, and an atom over 5 Å away has moved by over 1 Å. Its energy and levels include that rearrangement. With the passivant: In HSE06's charge +1 the stack's own anions have bonded to each other (O61–O111), which takes two holes. A level that makes such a bond may be the stack's own, and the search reaches it beside only some defects.", "HSE06": 2.65, "HISS": 2.78, "r²SCAN": 3.5}, {"member": "at a depth of 6.7 Å (In4, which was bonded to six O)", "note": "At mid-gap HSE06 has the charge 0 when bare, and +2 with the passivant. With the passivant: In HSE06 these atoms have left their sites in the clean stack, by up to 1.6 Å: in charge +2, +1, 0 and −1, O79. The energies and levels of such a charge include that rearrangement. With the passivant: In charge +1 the atoms ended in different forms in HSE06 and r²SCAN, so part of their difference is one of structure. With the passivant: In HSE06's charge +2 and +1 the stack's own anions have bonded to each other (O57–O64), which takes two holes. A level that makes such a bond may be the stack's own, and the search reaches it beside only some defects. ", "r²SCAN": 3.35}]}, {"quantity": "the energy that passivation takes up, in eV, with atoms exchanged with their elements and the Fermi level at mid-gap in amorphous In₂O₃", "methods_and_checks": ["Plane-wave PAW DFT, with waves that fade out about a cutoff of 510 eV and end at 561, the one k-point (¼, ¼, ¼) and 0.01 eV of Gaussian smearing. The meta-GGA r²SCAN and the screened hybrid HSE06 each relaxed all the atoms, at a fixed lattice. The learned potential PET-MAD proposed the forms. Each defect is in its lowest held charge, and a group such as OH is whole unless a note says otherwise. A layer's band edges are calculated apart, in the same functional on a k-mesh, and lined up by the potential at its inner atoms. They are the bulk material's, and lack a thin layer's confinement, though a monolayer's are those of the lone sheet. A crystal's have r²SCAN's shift from spin–orbit coupling, which nothing else has, and a glass's lie in the tails of its bands. Against 10 measured activation energies of H₂'s reaction with dangling bonds and of the H's loss, with zero-point terms, HSE06 was 0.35 eV off on average (16% of their size). That missed our marks, but beat predicting no change between like cases. The others' mean misses were: HISS 0.36 eV (17%), r²SCAN 0.39 eV (18%). At the Si and Ge of a channel, its barriers counted from H₂ in the gas were on average 0.33 eV too low (21%), and its energies to free an H atom 0.48 eV too high (18%). Some of the measured barriers count from H₂ dissolved in the oxide, which could move that first error by 0.1 eV (6%) either way. Those are all in Si, SiGe, SiC or SiO₂, and no other material's, passivant's or step's energy was checked. r²SCAN's anharmonic X–H stretches were on average 2.6% from 12 measured ones, some of them on free surfaces. That failed our check, as it did no better between like cases than predicting no change. Against 10 measured levels of dangling bonds at Si and SiC under SiO₂, HSE06 was 0.58 eV off on average (28% of the gap). That failed our check, as it did no better between like cases than predicting no change. On Si its +1/0 levels were on average 0.31 eV too low (28%), and its 0/−1 levels 0.13 eV too high (12%). On SiC those of a C adatom over a second-layer C, which may not be the measured centre, were 2.01 eV too high (62%). Against 46 measured levels of main-group defects in bulk crystals, placed in the middle of such stacks' channels, HSE06 gave a value for 43, and was 0.13 eV off on average (7% of the gap). That missed our marks, but beat predicting no change between like cases. Against 24 measured levels of transition metals placed likewise, HSE06 was 0.18 eV off on average (13% of the gap). That passed our check. Against 9 measured levels in insulators, which are less surely assigned, HSE06 gave a value for 7, and was 0.54 eV off on average (8% of the insulator's calculated gap), mostly too low. That missed our marks, but beat predicting no change between like cases. Against 36 measured valence offsets at insulators, HSE06 was 0.73 eV off on average (36% of their size), mostly too low. That missed our marks, but beat predicting no change between like cases. HSE06's isotropic hyperfine couplings were a median of 22% from 9 measured ones. That missed our marks, but beat predicting no change between like cases."], "members": [{"member": "at a depth of 0.3 Å (In13, which was bonded to five O)", "note": "At mid-gap HSE06 has the charge 0 when bare, and −1 with the passivant. In HSE06's charge +1 and −1 the passivant isn't bonded to Al251, as it is in the rest. A level between the two sorts moves the passivant, which may have a barrier. With the passivant: In HSE06 these atoms have left their sites in the clean stack, by up to 2.5 Å: in charge +1, O217. The energies and levels of such a charge include that rearrangement. With the passivant: In HSE06's charge +1 the stack's own anions have bonded to each other (O185–O217), which takes two holes. A level that makes such a bond may be the stack's own, and the search reaches it beside only some defects.", "HSE06": -1.11, "HISS": -1.27, "r²SCAN": -1.76}, {"member": "at a depth of 3.0 Å (In12, which was bonded to six O)", "note": "At mid-gap HSE06 has the charge +2 when bare, and +1 with the passivant. Bare: In HSE06's charge +2 the stack's own anions have bonded to each other (O107–O197), which takes two holes. A level that makes such a bond may be the stack's own, and the search reaches it beside only some defects. With the passivant: In charge +1 the atoms ended in different forms in HSE06 and r²SCAN, so part of their difference is one of structure. With the passivant: In HSE06's charge −1 the stack has rebonded well beyond the defect, and an atom over 5 Å away has moved by over 1 Å. Its energy and levels include that rearrangement. With the passivant: In HSE06's charge +1 the stack's own anions have bonded to each other (O61–O111), which takes two holes. A level that makes such a bond may be the stack's own, and the search reaches it beside only some defects.", "HSE06": -1.87, "HISS": -2.14, "r²SCAN": -2.64}, {"member": "at a depth of 6.7 Å (In4, which was bonded to six O)", "note": "At mid-gap HSE06 has the charge 0 when bare, and +2 with the passivant. With the passivant: In HSE06 these atoms have left their sites in the clean stack, by up to 1.6 Å: in charge +2, +1, 0 and −1, O79. The energies and levels of such a charge include that rearrangement. With the passivant: In charge +1 the atoms ended in different forms in HSE06 and r²SCAN, so part of their difference is one of structure. With the passivant: In HSE06's charge +2 and +1 the stack's own anions have bonded to each other (O57–O64), which takes two holes. A level that makes such a bond may be the stack's own, and the search reaches it beside only some defects. ", "r²SCAN": -2.49}]}, {"quantity": "the level +1/0 with the passivant, in eV over the valence edge of amorphous In₂O₃", "methods_and_checks": ["Plane-wave PAW DFT, with waves that fade out about a cutoff of 510 eV and end at 561, the one k-point (¼, ¼, ¼) and 0.01 eV of Gaussian smearing. The meta-GGA r²SCAN and the screened hybrid HSE06 each relaxed all the atoms, at a fixed lattice. The learned potential PET-MAD proposed the forms. Each defect is in its lowest held charge, and a group such as OH is whole unless a note says otherwise. A layer's band edges are calculated apart, in the same functional on a k-mesh, and lined up by the potential at its inner atoms. They are the bulk material's, and lack a thin layer's confinement, though a monolayer's are those of the lone sheet. A crystal's have r²SCAN's shift from spin–orbit coupling, which nothing else has, and a glass's lie in the tails of its bands. Against 10 measured activation energies of H₂'s reaction with dangling bonds and of the H's loss, with zero-point terms, HSE06 was 0.35 eV off on average (16% of their size). That missed our marks, but beat predicting no change between like cases. The others' mean misses were: HISS 0.36 eV (17%), r²SCAN 0.39 eV (18%). At the Si and Ge of a channel, its barriers counted from H₂ in the gas were on average 0.33 eV too low (21%), and its energies to free an H atom 0.48 eV too high (18%). Some of the measured barriers count from H₂ dissolved in the oxide, which could move that first error by 0.1 eV (6%) either way. Those are all in Si, SiGe, SiC or SiO₂, and no other material's, passivant's or step's energy was checked. r²SCAN's anharmonic X–H stretches were on average 2.6% from 12 measured ones, some of them on free surfaces. That failed our check, as it did no better between like cases than predicting no change. Against 10 measured levels of dangling bonds at Si and SiC under SiO₂, HSE06 was 0.58 eV off on average (28% of the gap). That failed our check, as it did no better between like cases than predicting no change. On Si its +1/0 levels were on average 0.31 eV too low (28%), and its 0/−1 levels 0.13 eV too high (12%). On SiC those of a C adatom over a second-layer C, which may not be the measured centre, were 2.01 eV too high (62%). Against 46 measured levels of main-group defects in bulk crystals, placed in the middle of such stacks' channels, HSE06 gave a value for 43, and was 0.13 eV off on average (7% of the gap). That missed our marks, but beat predicting no change between like cases. Against 24 measured levels of transition metals placed likewise, HSE06 was 0.18 eV off on average (13% of the gap). That passed our check. Against 9 measured levels in insulators, which are less surely assigned, HSE06 gave a value for 7, and was 0.54 eV off on average (8% of the insulator's calculated gap), mostly too low. That missed our marks, but beat predicting no change between like cases. Against 36 measured valence offsets at insulators, HSE06 was 0.73 eV off on average (36% of their size), mostly too low. That missed our marks, but beat predicting no change between like cases. HSE06's isotropic hyperfine couplings were a median of 22% from 9 measured ones. That missed our marks, but beat predicting no change between like cases."], "members": [{"member": "at a depth of 0.3 Å (In13, which was bonded to five O)", "note": "In HSE06's charge +1 and −1 the passivant isn't bonded to Al251, as it is in the rest. A level between the two sorts moves the passivant, which may have a barrier. With the passivant: In HSE06 these atoms have left their sites in the clean stack, by up to 2.5 Å: in charge +1, O217. The energies and levels of such a charge include that rearrangement. With the passivant: In HSE06's charge +1 the stack's own anions have bonded to each other (O185–O217), which takes two holes. A level that makes such a bond may be the stack's own, and the search reaches it beside only some defects.", "HSE06": 0.62, "HISS": 0.95, "TASK": -0.19, "r²SCAN": -0.21}, {"member": "at a depth of 3.0 Å (In12, which was bonded to six O)", "note": "In HSE06 these two charges are never the lowest together. Bare: In HSE06's charge +2 the stack's own anions have bonded to each other (O107–O197), which takes two holes. A level that makes such a bond may be the stack's own, and the search reaches it beside only some defects. With the passivant: In charge +1 the atoms ended in different forms in HSE06 and r²SCAN, so part of their difference is one of structure. With the passivant: In HSE06's charge −1 the stack has rebonded well beyond the defect, and an atom over 5 Å away has moved by over 1 Å. Its energy and levels include that rearrangement. With the passivant: In HSE06's charge +1 the stack's own anions have bonded to each other (O61–O111), which takes two holes. A level that makes such a bond may be the stack's own, and the search reaches it beside only some defects.", "HSE06": 1.83, "HISS": 2.48, "TASK": 0.67, "r²SCAN": 0.87}, {"member": "at a depth of 6.7 Å (In4, which was bonded to six O)", "note": "In HSE06 these two charges are never the lowest together. With the passivant: In HSE06 these atoms have left their sites in the clean stack, by up to 1.6 Å: in charge +2, +1, 0 and −1, O79. The energies and levels of such a charge include that rearrangement. With the passivant: In charge +1 the atoms ended in different forms in HSE06 and r²SCAN, so part of their difference is one of structure. With the passivant: In HSE06's charge +2 and +1 the stack's own anions have bonded to each other (O57–O64), which takes two holes. A level that makes such a bond may be the stack's own, and the search reaches it beside only some defects. ", "HSE06": 2.19, "HISS": 2.78, "TASK": 0.99, "r²SCAN": 1.12}], "agreement": {"margin": 0.05, "HISS against HSE06": {"on_each_member's_sign": {"agree": 3, "disagree": 0}, "on_each_pair's_order": {"agree": 3, "disagree": 0}, "mean_difference": 0.523, "mean_absolute_difference_as_percent_of_the_mean_size": 33.8, "mean_absolute_difference_in_changes_between_members_as_percent_of_their_mean_size": 20.4}, "TASK against HSE06": {"on_each_member's_sign": {"agree": 2, "disagree": 1}, "on_each_pair's_order": {"agree": 3, "disagree": 0}, "mean_difference": -1.06, "mean_absolute_difference_as_percent_of_the_mean_size": 68.3, "mean_absolute_difference_in_changes_between_members_as_percent_of_their_mean_size": 24.8}, "r²SCAN against HSE06": {"on_each_member's_sign": {"agree": 2, "disagree": 1}, "on_each_pair's_order": {"agree": 3, "disagree": 0}, "mean_difference": -0.953, "mean_absolute_difference_as_percent_of_the_mean_size": 61.6, "mean_absolute_difference_in_changes_between_members_as_percent_of_their_mean_size": 15.3}}}, {"quantity": "the level 0/−1 with the passivant, in eV over the valence edge of amorphous In₂O₃", "methods_and_checks": ["Plane-wave PAW DFT, with waves that fade out about a cutoff of 510 eV and end at 561, the one k-point (¼, ¼, ¼) and 0.01 eV of Gaussian smearing. The meta-GGA r²SCAN and the screened hybrid HSE06 each relaxed all the atoms, at a fixed lattice. The learned potential PET-MAD proposed the forms. Each defect is in its lowest held charge, and a group such as OH is whole unless a note says otherwise. A layer's band edges are calculated apart, in the same functional on a k-mesh, and lined up by the potential at its inner atoms. They are the bulk material's, and lack a thin layer's confinement, though a monolayer's are those of the lone sheet. A crystal's have r²SCAN's shift from spin–orbit coupling, which nothing else has, and a glass's lie in the tails of its bands. Against 10 measured activation energies of H₂'s reaction with dangling bonds and of the H's loss, with zero-point terms, HSE06 was 0.35 eV off on average (16% of their size). That missed our marks, but beat predicting no change between like cases. The others' mean misses were: HISS 0.36 eV (17%), r²SCAN 0.39 eV (18%). At the Si and Ge of a channel, its barriers counted from H₂ in the gas were on average 0.33 eV too low (21%), and its energies to free an H atom 0.48 eV too high (18%). Some of the measured barriers count from H₂ dissolved in the oxide, which could move that first error by 0.1 eV (6%) either way. Those are all in Si, SiGe, SiC or SiO₂, and no other material's, passivant's or step's energy was checked. r²SCAN's anharmonic X–H stretches were on average 2.6% from 12 measured ones, some of them on free surfaces. That failed our check, as it did no better between like cases than predicting no change. Against 10 measured levels of dangling bonds at Si and SiC under SiO₂, HSE06 was 0.58 eV off on average (28% of the gap). That failed our check, as it did no better between like cases than predicting no change. On Si its +1/0 levels were on average 0.31 eV too low (28%), and its 0/−1 levels 0.13 eV too high (12%). On SiC those of a C adatom over a second-layer C, which may not be the measured centre, were 2.01 eV too high (62%). Against 46 measured levels of main-group defects in bulk crystals, placed in the middle of such stacks' channels, HSE06 gave a value for 43, and was 0.13 eV off on average (7% of the gap). That missed our marks, but beat predicting no change between like cases. Against 24 measured levels of transition metals placed likewise, HSE06 was 0.18 eV off on average (13% of the gap). That passed our check. Against 9 measured levels in insulators, which are less surely assigned, HSE06 gave a value for 7, and was 0.54 eV off on average (8% of the insulator's calculated gap), mostly too low. That missed our marks, but beat predicting no change between like cases. Against 36 measured valence offsets at insulators, HSE06 was 0.73 eV off on average (36% of their size), mostly too low. That missed our marks, but beat predicting no change between like cases. HSE06's isotropic hyperfine couplings were a median of 22% from 9 measured ones. That missed our marks, but beat predicting no change between like cases."], "members": [{"member": "at a depth of 0.3 Å (In13, which was bonded to five O)", "note": "In HSE06's charge +1 and −1 the passivant isn't bonded to Al251, as it is in the rest. A level between the two sorts moves the passivant, which may have a barrier. With the passivant: In HSE06 these atoms have left their sites in the clean stack, by up to 2.5 Å: in charge +1, O217. The energies and levels of such a charge include that rearrangement. With the passivant: In HSE06's charge +1 the stack's own anions have bonded to each other (O185–O217), which takes two holes. A level that makes such a bond may be the stack's own, and the search reaches it beside only some defects.", "HSE06": 0.99, "HISS": 1.45, "TASK": 0.21, "r²SCAN": 0.25}, {"member": "at a depth of 3.0 Å (In12, which was bonded to six O)", "note": "In HSE06 these two charges are never the lowest together. Bare: In HSE06's charge +2 the stack's own anions have bonded to each other (O107–O197), which takes two holes. A level that makes such a bond may be the stack's own, and the search reaches it beside only some defects. With the passivant: In charge +1 the atoms ended in different forms in HSE06 and r²SCAN, so part of their difference is one of structure. With the passivant: In HSE06's charge −1 the stack has rebonded well beyond the defect, and an atom over 5 Å away has moved by over 1 Å. Its energy and levels include that rearrangement. With the passivant: In HSE06's charge +1 the stack's own anions have bonded to each other (O61–O111), which takes two holes. A level that makes such a bond may be the stack's own, and the search reaches it beside only some defects."}, {"member": "at a depth of 6.7 Å (In4, which was bonded to six O)", "note": "In HSE06 these two charges are never the lowest together. With the passivant: In HSE06 these atoms have left their sites in the clean stack, by up to 1.6 Å: in charge +2, +1, 0 and −1, O79. The energies and levels of such a charge include that rearrangement. With the passivant: In charge +1 the atoms ended in different forms in HSE06 and r²SCAN, so part of their difference is one of structure. With the passivant: In HSE06's charge +2 and +1 the stack's own anions have bonded to each other (O57–O64), which takes two holes. A level that makes such a bond may be the stack's own, and the search reaches it beside only some defects. ", "HSE06": 1.26, "HISS": 1.67, "TASK": 0.59, "r²SCAN": 0.63}]}, {"quantity": "the level +1/−1 with the passivant, in eV over the valence edge of amorphous In₂O₃", "methods_and_checks": ["Plane-wave PAW DFT, with waves that fade out about a cutoff of 510 eV and end at 561, the one k-point (¼, ¼, ¼) and 0.01 eV of Gaussian smearing. The meta-GGA r²SCAN and the screened hybrid HSE06 each relaxed all the atoms, at a fixed lattice. The learned potential PET-MAD proposed the forms. Each defect is in its lowest held charge, and a group such as OH is whole unless a note says otherwise. A layer's band edges are calculated apart, in the same functional on a k-mesh, and lined up by the potential at its inner atoms. They are the bulk material's, and lack a thin layer's confinement, though a monolayer's are those of the lone sheet. A crystal's have r²SCAN's shift from spin–orbit coupling, which nothing else has, and a glass's lie in the tails of its bands. Against 10 measured activation energies of H₂'s reaction with dangling bonds and of the H's loss, with zero-point terms, HSE06 was 0.35 eV off on average (16% of their size). That missed our marks, but beat predicting no change between like cases. The others' mean misses were: HISS 0.36 eV (17%), r²SCAN 0.39 eV (18%). At the Si and Ge of a channel, its barriers counted from H₂ in the gas were on average 0.33 eV too low (21%), and its energies to free an H atom 0.48 eV too high (18%). Some of the measured barriers count from H₂ dissolved in the oxide, which could move that first error by 0.1 eV (6%) either way. Those are all in Si, SiGe, SiC or SiO₂, and no other material's, passivant's or step's energy was checked. r²SCAN's anharmonic X–H stretches were on average 2.6% from 12 measured ones, some of them on free surfaces. That failed our check, as it did no better between like cases than predicting no change. Against 10 measured levels of dangling bonds at Si and SiC under SiO₂, HSE06 was 0.58 eV off on average (28% of the gap). That failed our check, as it did no better between like cases than predicting no change. On Si its +1/0 levels were on average 0.31 eV too low (28%), and its 0/−1 levels 0.13 eV too high (12%). On SiC those of a C adatom over a second-layer C, which may not be the measured centre, were 2.01 eV too high (62%). Against 46 measured levels of main-group defects in bulk crystals, placed in the middle of such stacks' channels, HSE06 gave a value for 43, and was 0.13 eV off on average (7% of the gap). That missed our marks, but beat predicting no change between like cases. Against 24 measured levels of transition metals placed likewise, HSE06 was 0.18 eV off on average (13% of the gap). That passed our check. Against 9 measured levels in insulators, which are less surely assigned, HSE06 gave a value for 7, and was 0.54 eV off on average (8% of the insulator's calculated gap), mostly too low. That missed our marks, but beat predicting no change between like cases. Against 36 measured valence offsets at insulators, HSE06 was 0.73 eV off on average (36% of their size), mostly too low. That missed our marks, but beat predicting no change between like cases. HSE06's isotropic hyperfine couplings were a median of 22% from 9 measured ones. That missed our marks, but beat predicting no change between like cases."], "members": [{"member": "at a depth of 3.0 Å (In12, which was bonded to six O)", "note": "Bare: In HSE06's charge +2 the stack's own anions have bonded to each other (O107–O197), which takes two holes. A level that makes such a bond may be the stack's own, and the search reaches it beside only some defects. With the passivant: In charge +1 the atoms ended in different forms in HSE06 and r²SCAN, so part of their difference is one of structure. With the passivant: In HSE06's charge −1 the stack has rebonded well beyond the defect, and an atom over 5 Å away has moved by over 1 Å. Its energy and levels include that rearrangement. With the passivant: In HSE06's charge +1 the stack's own anions have bonded to each other (O61–O111), which takes two holes. A level that makes such a bond may be the stack's own, and the search reaches it beside only some defects."}, {"member": "at a depth of 6.7 Å (In4, which was bonded to six O)", "note": "With the passivant: In HSE06 these atoms have left their sites in the clean stack, by up to 1.6 Å: in charge +2, +1, 0 and −1, O79. The energies and levels of such a charge include that rearrangement. With the passivant: In charge +1 the atoms ended in different forms in HSE06 and r²SCAN, so part of their difference is one of structure. With the passivant: In HSE06's charge +2 and +1 the stack's own anions have bonded to each other (O57–O64), which takes two holes. A level that makes such a bond may be the stack's own, and the search reaches it beside only some defects. ", "HSE06": 1.72, "HISS": 2.22, "TASK": 0.79, "r²SCAN": 0.87}]}]}